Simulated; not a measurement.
{"formula": "Pd8SbAs2", "space_group": "C2/m", "property": "Bader charges", "method": {"name": "r²SCAN, with Bader's analysis of the density", "program": "our DFT code", "known_error": "In our tests on over 100 crystals, our DFT code's and VASP's mean charges of an element differed by 0.01 e in the median, and by about 0.3 e at most, in perchlorates, where our DFT code's match a calculation with all the electrons."}, "notes": ["Sites are numbered by element in the order of the structure's list, and are given only where an element's atoms differ by 0.05 e or more.", "A Bader charge is not an oxidation state: in a salt it's usually smaller, and in an alloy it also counts how the atoms share the space.", "Our own script averages the atoms' charges, and gives any maximum of the density on a bond between two like atoms of a non-metal or metalloid to those atoms.", "Electrons between the atoms, as in an electride, count as an atom's unless the density has a maximum there.", "The values leave out spin–orbit coupling."], "structure": {"cell": {"a": 14.671, "b": 4.069, "c": 6.34, "beta": 112.63}, "sites": [["Pd", "4i", 0.0928, 0, 0.466], ["Pd", "4i", 0.1758, 0, 0.9544], ["Pd", "4i", 0.3118, 0, 0.7038], ["Pd", "4i", 0.4662, 0, 0.2345], ["Sb", "2a", 0, 0, 0], ["As", "4i", 0.3158, 0, 0.3196]], "relaxed_in": "r²SCAN", "starting_structure": "a calculated one from the Alexandria database"}, "values": {"mean_charges_e": {"Pd": -0.12, "Sb": 0.6, "As": 0.16}, "charges_of_unlike_sites_e": {"Pd1": -0.14, "Pd2": -0.13, "Pd3": -0.02, "Pd4": -0.18}, "mean_basin_volumes_Å3": {"Pd": 16.1, "Sb": 17.7, "As": 14.1}}, "ground_state": {"method": "r²SCAN", "program": "our DFT code", "energy_above_hull_meV_per_atom": 11, "magnetic_order": "none"}, "run_times": {"this_property": ["Our DFT code, r²SCAN single point with Bader charges (11 atoms, 512 k-points): 22 s on 16 vCPUs (AMD EPYC)."]}}